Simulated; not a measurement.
{"material": "amorphous SiO₂/largely crystalline HfO₂ with an oxide layer of 75% Pm and 25% Pb", "family": "dipole layers between amorphous silica and largely crystalline hafnia", "design": {"dopant": "Pm", "codopant": "Pb", "share": 25}, "added_cations_1e14_per_cm2": {"Pb": 1.81, "Pm": 5.44}, "method": "Learned potentials made this structure. NEP89 quenched the two films, and PET-MAD relaxed them, and then, with every mass set to 25 u, melted the middle of the stack at 5000 K, held it at 3200 K for 4.5 ps, cooled it to 1400 K in 9 ps and then to 100 K, and relaxed it. r²SCAN in our DFT code at 500 eV (PAW, Γ point, dipole correction) then relaxed it for up to 12 steps, towards 0.12 eV/Å. Atoms tagged 0 stayed where the potentials put them, and those tagged 2 moved as one body. The undoped stacks' and crystalline oxides' values were calculated beforehand in our DFT code, with the same PAW files. A threshold shift is the vacuum step of a blank, which is the same stack with a layer of HfO₂, less this stack's. The learned potential is poor for open 4f shells, so it melted La in place of Pm, and only the DFT relaxation tells the two apart. There Pm is trivalent, with its 4f electrons held in the core, so their levels are left out of the gap.", "check_against_measurements": "This method missed its check: for six elements, differences between mean shifts were 0.32 V off, where 0.25 was allowed and predicting no change gives 0.44. That supports a large change's direction, and not its size. The other quantities are unchecked. No measured shift was compared for Pb. No measured shift was compared for Pm.", "limits": "There is no silicon channel, gate metal or fixed charge, and the layer was put at the interface by hand. The potentials have no explicit long-range electrostatics. PET-MAD's energies favour large dipoles more than r²SCAN's do, so it probably exaggerates differences between layers. The slab's free faces can set its gap. The melt's height is fixed by an assumed volume for each oxide, which the added thickness mostly repeats.", "note": "This is one small glass. Its step scatters from glass to glass by 0.6 to 1.2 V, depending on the layer, so only the mean of many is a prediction. A state's shares are as our DFT code divides it among the atoms, and another division would give other shares.", "caution": "Some of these results are doubtful; see the notes after them.", "zero_of_the_shifts": "The blank only adds HfO₂ to HfO₂, which should shift nothing, yet its vacuum step lies 0.26 ± 0.05 V from that of the stack with no layer, for an unknown cause. So the zero of these shifts is unsure by about that much, and those from the blank were mostly more negative than the measured ones.", "threshold_shift_of_all_cells_V": {"mean": -0.621, "standard_error": 0.069, "cells": 128, "mean_from_the_stack_with_no_layer": -0.356}, "r2SCAN": {"vacuum_step_hafnia_less_silica_eV": -1.28, "slab_gap_eV": 4.363, "highest_filled_state_shares": {"Si": 0.01, "O": 0.75, "Hf": 0.02, "Pm": 0.02, "Pb": 0.2}, "lowest_empty_state_shares": {"Si": 0.01, "O": 0.45, "Hf": 0.37, "Pm": 0.13, "Pb": 0.04}, "threshold_shift_V": -0.586, "largest_force_left_eV_per_angstrom": 0.161, "dopants": {"Pb": {"effective_coordination_number": 4.32, "oxygen_bond_angstrom": 2.434, "share_of_its_oxygens_on_Si": 0.67, "share_of_its_oxygens_on_Hf": 0.33}, "Pm": {"effective_coordination_number": 5.72, "oxygen_bond_angstrom": 2.373, "share_of_its_oxygens_on_Si": 0.59, "share_of_its_oxygens_on_Hf": 0.44}}, "Si_O_Si_bridges": 40, "oxygens_on_one_Si": 16, "O_O_bonds": 0}, "structure_from_the_learned_potentials": {"cell_angstrom": [10.5, 10.5, 29.0], "elements": "Si O O O O Si O Si O O O O O O O O Si O O O O Si Si O Si Si Si Si O O O O O O O O O Si O O O Si Si O O O Si O Si Si Si Si O O Si O O O O O O O Si Si O O Si Si O Si O O O O O O O Hf O O O O O O Hf Hf Hf Hf Hf Hf Hf O O Hf Hf Hf Hf Hf Hf Hf Hf Hf Hf O O O O O Hf O O O Hf O O Hf O O O O O O O O O O O O O Hf O O Hf O O O O O Hf O O O O O Pm O O Pm Pm O Pb O Pm O O Pm O Pb Pm O O O O", "tags": "0000011001100101111111111000100010000001101111100111010010010100111111102211121211121211122221211111122122122111212211122212221222112222111221121111111111111111111", "positions_angstrom": [[9.438, 1.567, 7.151], [3.667, 6.087, 7.311], [10.252, 8.343, 5.531], [7.912, 2.169, 7.304], [0.241, 3.894, 8.432], [8.771, 7.974, 12.082], [7.069, 3.528, 18.143], [0.986, 3.529, 7.059], [6.335, 0.138, 7.066], [5.497, 7.268, 11.524], [6.064, 2.215, 9.009], [3.45, 8.221, 8.834], [4.907, 9.695, 5.174], [1.891, 2.111, 10.2], [9.073, 8.654, 8.03], [2.286, 3.756, 12.194], [1.379, 5.132, 12.232], [6.362, 4.674, 10.705], [0.883, 5.51, 10.66], [2.731, 9.241, 13.743], [0.128, 4.972, 13.262], [6.169, 6.292, 10.379], [9.862, 1.949, 15.214], [2.262, 6.375, 12.878], [10.19, 4.936, 9.59], [6.342, 1.71, 7.421], [2.511, 9.424, 8.244], [1.383, 8.343, 5.734], [9.878, 8.517, 13.108], [2.467, 2.821, 7.181], [5.47, 8.047, 7.114], [5.261, 2.635, 6.605], [1.958, 6.96, 16.362], [9.355, 0.16, 6.371], [1.267, 4.969, 6.385], [10.402, 2.577, 6.295], [9.43, 6.233, 8.771], [3.481, 10.419, 5.586], [10.253, 1.352, 8.545], [1.716, 10.204, 9.388], [5.079, 6.222, 9.219], [2.72, 5.62, 6.064], [4.618, 0.328, 16.25], [8.093, 6.559, 12.249], [4.414, 2.855, 10.913], [3.93, 0.77, 14.835], [2.917, 2.476, 11.414], [7.583, 8.795, 5.786], [6.082, 9.27, 6.25], [5.988, 2.969, 10.473], [3.681, 0.019, 13.379], [8.795, 7.608, 9.223], [2.229, 6.995, 5.3], [10.4, 0.615, 11.095], [9.071, 9.065, 6.442], [2.196, 9.582, 5.015], [7.174, 0.613, 14.548], [1.453, 8.596, 7.34], [3.56, 4.339, 5.398], [7.278, 7.239, 9.643], [3.37, 10.364, 7.226], [9.432, 8.228, 10.591], [4.518, 7.212, 8.123], [3.714, 2.834, 6.084], [6.611, 3.412, 15.119], [0.603, 2.81, 15.768], [5.92, 8.464, 12.546], [7.068, 1.903, 15.498], [3.056, 1.156, 12.406], [0.751, 0.992, 9.801], [5.062, 9.305, 16.088], [3.457, 1.497, 5.155], [0.253, 9.702, 21.958], [3.757, 1.928, 22.166], [1.963, 5.819, 20.032], [9.052, 0.583, 20.155], [5.337, 0.543, 19.986], [7.256, 0.455, 23.547], [5.548, 5.81, 20.02], [7.252, 9.701, 21.96], [8.513, 5.396, 15.547], [7.396, 6.066, 18.223], [1.987, 3.344, 20.221], [5.504, 6.862, 23.978], [7.302, 4.731, 19.897], [3.755, 0.454, 23.545], [8.979, 1.981, 18.637], [7.238, 9.912, 19.846], [2.038, 7.176, 18.536], [2.004, 8.293, 22.442], [9.005, 3.046, 22.462], [9.002, 4.42, 23.931], [2.005, 1.605, 23.982], [9.085, 7.362, 18.545], [5.504, 8.292, 22.442], [0.297, 10.007, 19.847], [6.935, 4.928, 16.496], [5.512, 2.048, 18.658], [5.451, 7.21, 18.554], [3.719, 4.622, 19.838], [3.682, 9.828, 19.82], [7.253, 5.712, 23.557], [3.754, 5.712, 23.556], [5.664, 6.492, 16.411], [9.003, 6.861, 23.977], [5.503, 9.666, 23.909], [8.955, 8.567, 20.213], [2.002, 4.42, 23.931], [5.505, 3.044, 22.463], [9.023, 5.861, 20.09], [5.573, 3.275, 20.319], [2.062, 0.531, 19.74], [0.254, 5.711, 23.555], [5.943, 7.805, 14.006], [3.752, 4.452, 21.977], [0.255, 0.455, 23.546], [9.179, 2.568, 13.873], [7.443, 9.04, 12.198], [9.294, 7.942, 16.483], [0.253, 4.453, 21.976], [5.504, 4.42, 23.931], [7.254, 4.454, 21.976], [3.735, 8.467, 18.323], [0.254, 1.93, 22.167], [9.007, 9.665, 23.91], [2.003, 6.861, 23.976], [5.816, 1.461, 16.508], [3.754, 7.176, 22.161], [0.253, 7.175, 22.159], [9.004, 8.291, 22.442], [7.264, 0.91, 18.467], [8.877, 3.28, 20.29], [2.006, 3.044, 22.462], [9.005, 1.604, 23.984], [7.254, 7.175, 22.159], [7.256, 1.93, 22.168], [10.442, 3.446, 18.291], [3.958, 3.31, 18.275], [0.226, 4.695, 19.85], [5.507, 1.604, 23.985], [2.005, 9.667, 23.911], [7.191, 8.61, 18.202], [8.544, 2.054, 16.332], [3.749, 9.7, 21.958], [3.78, 7.372, 15.05], [3.755, 5.993, 18.302], [9.199, 4.142, 10.546], [0.244, 5.302, 15.704], [7.356, 8.792, 15.642], [2.049, 8.514, 20.321], [0.587, 9.32, 16.125], [4.972, 9.813, 12.598], [1.893, 2.158, 17.96], [5.538, 8.514, 20.25], [9.998, 0.382, 14.866], [8.301, 4.349, 12.596], [7.024, 2.331, 11.542], [1.464, 8.375, 11.931], [8.629, 0.737, 12.474], [3.885, 0.643, 17.68], [10.478, 0.713, 18.072], [0.389, 8.573, 18.436], [0.199, 6.047, 18.174]]}, "structure_after_r2SCAN": {"cell_angstrom": [10.5, 10.5, 29.0], "elements": "Si O O O O Si O Si O O O O O O O O Si O O O O Si Si O Si Si Si Si O O O O O O O O O Si O O O Si Si O O O Si O Si Si Si Si O O Si O O O O O O O Si Si O O Si Si O Si O O O O O O O Hf O O O O O O Hf Hf Hf Hf Hf Hf Hf O O Hf Hf Hf Hf Hf Hf Hf Hf Hf Hf O O O O O Hf O O O Hf O O Hf O O O O O O O O O O O O O Hf O O Hf O O O O O Hf O O O O O Pm O O Pm Pm O Pb O Pm O O Pm O Pb Pm O O O O", "tags": "0000011001100101111111111000100010000001101111100111010010010100111111102211121211121211122221211111122122122111212211122212221222112222111221121111111111111111111", "positions_angstrom": [[9.438, 1.567, 7.151], [3.667, 6.087, 7.311], [10.252, 8.343, 5.531], [7.912, 2.169, 7.304], [0.241, 3.894, 8.432], [8.683, 7.777, 12.005], [6.587, 3.339, 17.55], [0.986, 3.529, 7.059], [6.335, 0.138, 7.066], [5.414, 7.275, 11.381], [6.031, 2.175, 8.982], [3.45, 8.221, 8.834], [4.907, 9.695, 5.174], [1.777, 2.177, 10.021], [9.073, 8.654, 8.03], [2.207, 3.601, 12.144], [1.307, 4.969, 12.177], [6.342, 4.647, 10.635], [0.831, 5.444, 10.63], [2.651, 9.008, 13.206], [0.013, 4.78, 13.133], [6.223, 6.292, 10.338], [9.478, 1.59, 14.8], [2.232, 6.196, 12.757], [10.133, 4.9, 9.559], [6.342, 1.71, 7.421], [2.511, 9.424, 8.244], [1.383, 8.343, 5.734], [9.907, 7.968, 13.007], [2.467, 2.821, 7.181], [5.47, 8.047, 7.114], [5.261, 2.635, 6.605], [1.549, 6.559, 15.831], [9.355, 0.16, 6.371], [1.267, 4.969, 6.385], [10.402, 2.577, 6.295], [9.43, 6.233, 8.771], [3.481, 10.419, 5.586], [10.253, 1.352, 8.545], [1.714, 10.187, 9.396], [5.106, 6.186, 9.175], [2.72, 5.62, 6.064], [4.156, 0.218, 15.744], [7.854, 6.421, 11.874], [4.321, 2.92, 10.764], [3.5, 0.668, 14.344], [2.842, 2.435, 11.21], [7.583, 8.795, 5.786], [6.082, 9.27, 6.25], [5.902, 3.01, 10.389], [3.523, -0.152, 12.923], [8.751, 7.595, 9.176], [2.229, 6.995, 5.3], [10.332, 0.55, 11.053], [9.071, 9.065, 6.442], [2.196, 9.582, 5.015], [6.743, 0.576, 13.969], [1.453, 8.596, 7.34], [3.56, 4.339, 5.398], [7.21, 7.294, 9.479], [3.37, 10.364, 7.226], [9.344, 8.222, 10.561], [4.518, 7.212, 8.123], [3.714, 2.834, 6.084], [6.242, 3.32, 14.502], [0.294, 2.29, 15.39], [5.847, 8.415, 12.428], [6.618, 1.824, 14.939], [2.975, 0.966, 11.909], [0.71, 0.96, 9.794], [4.655, 9.219, 15.635], [3.457, 1.497, 5.155], [-0.238, 9.412, 21.369], [3.266, 1.639, 21.577], [1.458, 5.555, 19.453], [8.527, 0.332, 19.601], [4.861, 0.294, 19.394], [6.765, 0.166, 22.958], [5.087, 5.552, 19.452], [6.76, 9.412, 21.37], [8.255, 5.041, 15.055], [6.937, 5.876, 17.669], [1.475, 3.065, 19.649], [5.012, 6.573, 23.388], [6.834, 4.506, 19.326], [3.264, 0.165, 22.956], [8.507, 1.744, 18.082], [6.742, 9.692, 19.277], [1.551, 6.94, 17.956], [1.513, 8.004, 21.853], [8.513, 2.757, 21.873], [8.511, 4.131, 23.342], [1.514, 1.316, 23.393], [8.62, 7.157, 17.939], [5.013, 8.003, 21.853], [-0.208, 9.741, 19.252], [6.564, 4.772, 15.947], [5.023, 1.844, 18.098], [4.97, 6.953, 17.985], [3.227, 4.384, 19.271], [3.211, 9.553, 19.236], [6.762, 5.423, 22.968], [3.262, 5.423, 22.967], [5.11, 6.146, 15.907], [8.512, 6.572, 23.388], [5.011, 9.377, 23.32], [8.479, 8.32, 19.627], [1.511, 4.131, 23.342], [5.014, 2.755, 21.874], [8.546, 5.616, 19.531], [5.104, 3.021, 19.746], [1.582, 0.245, 19.197], [-0.238, 5.422, 22.966], [5.803, 7.773, 13.879], [3.261, 4.163, 21.388], [-0.236, 0.166, 22.956], [9.01, 2.329, 13.439], [7.448, 8.919, 12.229], [8.704, 7.762, 15.933], [-0.238, 4.164, 21.387], [5.012, 4.131, 23.342], [6.763, 4.165, 21.387], [3.253, 8.241, 17.693], [-0.237, 1.641, 21.578], [8.516, 9.376, 23.321], [1.512, 6.572, 23.386], [5.365, 1.371, 15.946], [3.263, 6.887, 21.571], [-0.238, 6.886, 21.57], [8.513, 8.002, 21.853], [6.787, 0.671, 17.856], [8.411, 3.03, 19.704], [1.515, 2.755, 21.873], [8.514, 1.315, 23.395], [6.762, 6.886, 21.57], [6.765, 1.641, 21.579], [9.991, 3.259, 17.667], [3.437, 3.085, 17.733], [-0.265, 4.457, 19.281], [5.016, 1.316, 23.395], [1.514, 9.378, 23.322], [6.694, 8.419, 17.653], [8.097, 1.871, 15.808], [3.258, 9.411, 21.368], [3.434, 7.196, 14.634], [3.277, 5.782, 17.812], [9.124, 4.089, 10.467], [-0.076, 4.766, 15.484], [6.985, 9.082, 15.364], [1.582, 8.238, 19.734], [0.103, 8.742, 15.2], [4.938, 9.768, 12.292], [1.416, 1.851, 17.568], [5.027, 8.251, 19.676], [9.345, 0.015, 14.442], [8.19, 4.243, 12.462], [6.917, 2.341, 11.454], [1.41, 8.028, 11.48], [8.341, 0.659, 12.071], [3.401, 0.509, 17.151], [9.997, 0.514, 17.589], [-0.08, 8.339, 17.823], [-0.294, 5.825, 17.615]]}, "notes_on_the_results": {"known_limit": "Where our DFT code holds a lanthanide's 4f shell in the core, it uses pslibrary's PAW files with an added f projector. That projector was set by agreement with VASP, so a repeat in VASP isn't wholly independent. "}, "run_times": ["melt and quench of 2 cells with the learned potential PET-MAD, 64 runs (163 atoms): 2,333 to 4,987 s each on 4 vCPUs (AMD EPYC, Intel Xeon).", "r²SCAN relaxation in our DFT code, 128 runs (163 atoms): 156 to 1,598 s each on 16 vCPUs (AMD EPYC, Intel Xeon).", "HSE06 single point in our DFT code, 4 runs (163 atoms): 1,265 to 1,348 s each on 16 vCPUs (AMD EPYC, Intel Xeon)."]}